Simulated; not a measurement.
{"series": "On fluorides and fluorinated surfaces, a metal atom takes 1 hfac in exchange for the surface's halide", "what_changes": "the surface", "about": "These values are gathered from the members' own records, and the series may have further members that aren't given here. A pair of members is compared in the methods that have both. The methods disagree on it if two put it in opposite orders, each by more than any stated margin, and it's otherwise too close to tell if one is within that margin. Signs are counted likewise. A percentage is null where the mean size is within the margin. Agreement between methods doesn't show that they're right.", "quantities": [{"quantity": "the energy to take up the last ligand from its acid, in eV", "methods_and_checks": ["A model of a step in thermal atomic layer etching. Materials and reagents are varied systematically, so this pair needn't be a known or workable etch. Each value is the energy of its equation's right side less the left, so a large positive one is a very unfavourable step. What isn't in square brackets is a gas. Each gas is the one written molecule, though some would condense or form dimers, as those of Al and Ga do strongly. Plane-wave PAW DFT, with no zero-point terms. Learned potentials proposed the structures, r²SCAN+rVV10 converged them, and any other method is a single point on those. RPBE has no dispersion term, so can put a state that dispersion binds, as it does a large adsorbed molecule, far too high. This sort missed our check against the temperatures at which chlorosilanes and TiCl₄ begin to etch fluoride powders, which tests only an order. Over 17 cases, the energy of an atom's whole removal from one flat face in r²SCAN+rVV10 put 28 of 38 like pairs (74%) in the measured order, where the mark was 75% and chance gives 50%. Those cases rest on seven slabs, and no other ligand or sort of surface was tested. With two or more ligands on the atom, one search alone can miss a far lower form. "], "members": [{"member": "AlN(0001), with three F for every four top Al atoms", "note": "[surface] + Hhfac → [Al with 1 hfac] + HF. With 1 hfac, 7 of the surface's own F have gone to new sites, and that state's energy includes this, on which the methods can differ much. hfac is hexafluoroacetylacetonate. Its own record lists a doubt.", "r²SCAN+rVV10": -1.75, "HSE06-D3(BJ)": -1.81, "rev-vdW-DF2": -1.38, "RPBE": -0.47, "ωB97M-V": -1.69}, {"member": "CaF₂(111)", "note": "[surface] + Hhfac → [Ca with 1 hfac] + HF. With 1 hfac, a ligand is mainly bonded to a neighbouring Ca atom. hfac is hexafluoroacetylacetonate.", "r²SCAN+rVV10": 0.07, "HSE06-D3(BJ)": 0.09, "rev-vdW-DF2": 0.29, "RPBE": 1.08, "ωB97M-V": 0.09}, {"member": "CdF₂(111)", "note": "[surface] + Hhfac → [Cd with 1 hfac] + HF. hfac is hexafluoroacetylacetonate.", "r²SCAN+rVV10": -0.1, "HSE06-D3(BJ)": -0.06, "rev-vdW-DF2": 0.13, "RPBE": 0.86, "ωB97M-V": -0.09}, {"member": "CoF₂(110)", "note": "[surface] + Hhfac → [Co with 1 hfac] + HF. hfac is hexafluoroacetylacetonate. HSE06-D3(BJ), RPBE and rev-vdW-DF2 are less sure here.", "r²SCAN+rVV10": -0.91, "HSE06-D3(BJ)": -0.51, "rev-vdW-DF2": -0.66, "RPBE": 0.64}, {"member": "CrF₃(01-12) at its fivefold site", "note": "[surface] + Hhfac → [Cr with 1 hfac] + HF. hfac is hexafluoroacetylacetonate. HSE06-D3(BJ) and rev-vdW-DF2 are less sure here. Its own record lists a doubt.", "r²SCAN+rVV10": -1.61, "HSE06-D3(BJ)": -1.24, "rev-vdW-DF2": -1.24, "RPBE": 0.04}, {"member": "FeF₃(01-12) at its fivefold site", "note": "[surface] + Hhfac → [Fe with 1 hfac] + HF. hfac is hexafluoroacetylacetonate. HSE06-D3(BJ) is less sure here.", "r²SCAN+rVV10": -0.93, "HSE06-D3(BJ)": -0.44, "rev-vdW-DF2": -0.51, "RPBE": 0.76, "ωB97M-V": -0.9}, {"member": "GaF₃(01-12) at its fivefold site", "note": "[surface] + Hhfac → [Ga with 1 hfac] + HF. hfac is hexafluoroacetylacetonate.", "r²SCAN+rVV10": -1.05, "HSE06-D3(BJ)": -0.7, "rev-vdW-DF2": -0.6, "RPBE": 0.67, "ωB97M-V": -1.02}, {"member": "GaF₃(01-12) at its sixfold site", "note": "[surface] + Hhfac → [Ga with 1 hfac] + HF. hfac is hexafluoroacetylacetonate.", "r²SCAN+rVV10": -1.08, "HSE06-D3(BJ)": -0.71, "rev-vdW-DF2": -0.61, "RPBE": 0.71, "ωB97M-V": -1.04}, {"member": "GaF₃(01-12) with one added GaF₃ unit", "note": "[surface] + Hhfac → [Ga with 1 hfac] + HF. hfac is hexafluoroacetylacetonate.", "r²SCAN+rVV10": -0.55, "rev-vdW-DF2": -0.48, "RPBE": 0.12}, {"member": "GaN(0001), with three F for every four top Ga atoms", "note": "[surface] + Hhfac → [Ga with 1 hfac] + HF. With 1 hfac, 8 of the surface's own F have gone to new sites, and that state's energy includes this, on which the methods can differ much. hfac is hexafluoroacetylacetonate. Its own record lists a doubt.", "r²SCAN+rVV10": -1.41, "HSE06-D3(BJ)": -1.31, "rev-vdW-DF2": -1.07, "RPBE": 0.07, "ωB97M-V": -1.5}, {"member": "HfF₄(-111)", "note": "[surface] + Hhfac → [Hf with 1 hfac] + HF. hfac is hexafluoroacetylacetonate. This slab ends otherwise than ZrF₄'s of the same face, with two terminal F on the site for one, so their difference isn't the element's.", "HSE06-D3(BJ)": -0.47, "rev-vdW-DF2": -0.32, "RPBE": 0.65, "ωB97M-V": -0.64}, {"member": "HfF₄(100)", "note": "[surface] + Hhfac → [Hf with 1 hfac] + HF. hfac is hexafluoroacetylacetonate.", "r²SCAN+rVV10": -0.82, "HSE06-D3(BJ)": -0.67, "rev-vdW-DF2": -0.48, "RPBE": 0.56, "ωB97M-V": -0.87}, {"member": "HfF₄(100) with one added HfF₄ unit", "note": "[surface] + Hhfac → [Hf with 1 hfac] + HF. It starts from a rebuilt surface, 0.09 eV below the prepared one in r²SCAN+rVV10, in which the Hf atom has 6 F as neighbours. HSE06-D3(BJ), rev-vdW-DF2 and above all RPBE put the prepared surface below the rebuilt one, which shifts their values wherever only one side is rebuilt. With 1 hfac, 1 of the surface's own F has gone to a new site, and that state's energy includes this, on which the methods can differ much. hfac is hexafluoroacetylacetonate.", "r²SCAN+rVV10": -0.57, "ωB97M-V": -0.61}, {"member": "InF₃(01-12)", "note": "[surface] + Hhfac → [In with 1 hfac] + HF. hfac is hexafluoroacetylacetonate.", "r²SCAN+rVV10": -0.4, "HSE06-D3(BJ)": -0.34, "rev-vdW-DF2": -0.19, "ωB97M-V": -0.43}, {"member": "LaF₃(0001)", "note": "[surface] + Hhfac → [La with 1 hfac] + HF. hfac is hexafluoroacetylacetonate.", "r²SCAN+rVV10": -0.35, "rev-vdW-DF2": -0.19, "RPBE": 0.6, "ωB97M-V": -0.43}, {"member": "LiF(100)", "note": "[surface] + Hhfac → [Li with 1 hfac] + HF. hfac is hexafluoroacetylacetonate.", "r²SCAN+rVV10": 0.64, "rev-vdW-DF2": 0.7, "RPBE": 1.11, "ωB97M-V": 0.61}, {"member": "MgF₂(110)", "note": "[surface] + Hhfac → [Mg with 1 hfac] + HF. hfac is hexafluoroacetylacetonate.", "r²SCAN+rVV10": -0.69, "HSE06-D3(BJ)": -0.56, "rev-vdW-DF2": -0.41, "ωB97M-V": -0.7}, {"member": "NiF₂(110)", "note": "[surface] + Hhfac → [Ni with 1 hfac] + HF. hfac is hexafluoroacetylacetonate.", "r²SCAN+rVV10": -1.0, "rev-vdW-DF2": -0.64, "RPBE": 0.7, "ωB97M-V": -0.91}, {"member": "SnF₄(001)", "note": "[surface] + Hhfac → [Sn with 1 hfac] + HF. hfac is hexafluoroacetylacetonate.", "r²SCAN+rVV10": -0.04, "HSE06-D3(BJ)": 0.16, "rev-vdW-DF2": 0.14, "RPBE": 1.02, "ωB97M-V": -0.04}, {"member": "YF₃(010)", "note": "[surface] + Hhfac → [Y with 1 hfac] + HF. hfac is hexafluoroacetylacetonate.", "r²SCAN+rVV10": -0.3, "HSE06-D3(BJ)": -0.22, "rev-vdW-DF2": -0.08, "RPBE": 0.86, "ωB97M-V": -0.35}, {"member": "YF₃(010) with one added YF₃ unit", "note": "[surface] + Hhfac → [Y with 1 hfac] + HF. hfac is hexafluoroacetylacetonate.", "r²SCAN+rVV10": -0.57, "HSE06-D3(BJ)": -0.56, "rev-vdW-DF2": -0.4, "RPBE": -0.02}, {"member": "ZnF₂(101)", "note": "[surface] + Hhfac → [Zn with 1 hfac] + HF. hfac is hexafluoroacetylacetonate.", "r²SCAN+rVV10": -0.71, "HSE06-D3(BJ)": -0.51, "RPBE": 0.48, "ωB97M-V": -0.64}, {"member": "ZnF₂(110)", "note": "[surface] + Hhfac → [Zn with 1 hfac] + HF. hfac is hexafluoroacetylacetonate.", "r²SCAN+rVV10": -0.64, "HSE06-D3(BJ)": -0.39, "rev-vdW-DF2": -0.26, "RPBE": 0.85}, {"member": "ZnF₂(110) with one added ZnF₂ unit", "note": "[surface] + Hhfac → [Zn with 1 hfac] + HF. hfac is hexafluoroacetylacetonate.", "r²SCAN+rVV10": -0.97, "HSE06-D3(BJ)": -0.83, "RPBE": 0.0, "ωB97M-V": -0.93}, {"member": "amorphous AlF₃", "note": "[surface] + Hhfac → [Al with 1 hfac] + HF. hfac is hexafluoroacetylacetonate. Its own record lists a doubt.", "r²SCAN+rVV10": -0.4, "HSE06-D3(BJ)": -0.31, "rev-vdW-DF2": -0.27, "RPBE": 0.28, "ωB97M-V": -0.45}, {"member": "amorphous AlOF", "note": "[surface] + Hhfac → [Al with 1 hfac] + HF. It starts from a rebuilt surface, 0.21 eV below the prepared one in r²SCAN+rVV10, in which the Al atom has 4 F and 2 O as neighbours. An O and an F have also traded sites about 5 Å from that atom, which gives 0.05 eV of that gain. With 1 hfac, 1 of the surface's own O has changed site. That state's energy includes this, on which the methods can differ much. hfac is hexafluoroacetylacetonate. By a learned potential, the surface with 1 hfac on its Al atom and 1 F fewer is metastable by about 0.3 eV. Its own record lists a doubt.", "r²SCAN+rVV10": -0.29, "HSE06-D3(BJ)": -0.19, "rev-vdW-DF2": -0.15, "RPBE": 0.76, "ωB97M-V": -0.33}, {"member": "amorphous Al₂O₃ with 7.2 F per nm²", "note": "[surface] + Hhfac → [Al with 1 hfac] + HF. With 1 hfac, the Al atom has moved 2.9 Å from its site. hfac is hexafluoroacetylacetonate. The whole face can rebuild to a lower form. Its own record lists a doubt.", "r²SCAN+rVV10": -0.71, "RPBE": -0.15, "ωB97M-V": -0.86}, {"member": "amorphous GaF₃", "note": "[surface] + Hhfac → [Ga with 1 hfac] + HF. hfac is hexafluoroacetylacetonate. Its own record lists a doubt.", "r²SCAN+rVV10": -0.75, "HSE06-D3(BJ)": -0.65, "rev-vdW-DF2": -0.55, "RPBE": 0.03, "ωB97M-V": -0.76}, {"member": "amorphous HfF₄", "note": "[surface] + Hhfac → [Hf with 1 hfac] + HF. hfac is hexafluoroacetylacetonate. Its own record lists a doubt.", "r²SCAN+rVV10": -0.64, "HSE06-D3(BJ)": -0.61, "rev-vdW-DF2": -0.46, "RPBE": 0.18}, {"member": "amorphous HfOF₂", "note": "[surface] + Hhfac → [Hf with 1 hfac] + HF. It starts from a rebuilt surface, 0.24 eV below the prepared one in r²SCAN+rVV10, in which the Hf atom has moved 2.1 Å and has 6 F and 1 O as neighbours. With 1 hfac, 1 of the surface's own F has gone to a new site, and that state's energy includes this, on which the methods can differ much. hfac is hexafluoroacetylacetonate. Its own record lists a doubt.", "r²SCAN+rVV10": -0.41, "HSE06-D3(BJ)": -0.45, "rev-vdW-DF2": -0.32, "RPBE": 0.06, "ωB97M-V": -0.45}, {"member": "amorphous HfO₂ with 6.7 F per nm²", "note": "[surface] + Hhfac → [Hf with 1 hfac] + HF. It starts from a rebuilt surface, 0.21 eV below the prepared one in r²SCAN+rVV10, in which the Hf atom has 5 F and 1 O as neighbours. An O and an F beside that atom have traded sites. With 1 hfac, 1 of the surface's own O has changed site. That state's energy includes this, on which the methods can differ much. hfac is hexafluoroacetylacetonate. The whole face can rebuild to a lower form. Its own record lists a doubt.", "r²SCAN+rVV10": -0.35, "HSE06-D3(BJ)": -0.19, "rev-vdW-DF2": 0.02, "RPBE": 1.34, "ωB97M-V": -0.5}, {"member": "amorphous SiO₂ with 4.1 F per nm²", "note": "[surface] + Hhfac → [Si with 1 hfac] + HF. hfac is hexafluoroacetylacetonate. The whole face can rebuild to a lower form. Its own record lists a doubt.", "HSE06-D3(BJ)": 0.72, "rev-vdW-DF2": 0.82, "RPBE": 1.38, "ωB97M-V": 0.57}, {"member": "amorphous ZrF₄", "note": "[surface] + Hhfac → [Zr with 1 hfac] + HF. hfac is hexafluoroacetylacetonate. Its own record lists a doubt.", "HSE06-D3(BJ)": -0.34, "rev-vdW-DF2": -0.18, "RPBE": 0.44, "ωB97M-V": -0.41}, {"member": "fluorinated anatase TiO₂(101), with 10.3 F per nm²", "note": "[surface] + Hhfac → [Ti with 1 hfac] + HF. hfac is hexafluoroacetylacetonate.", "r²SCAN+rVV10": 0.13, "HSE06-D3(BJ)": 0.25, "rev-vdW-DF2": 0.32, "RPBE": 1.32, "ωB97M-V": 0.17}, {"member": "fluorinated bixbyite In₂O₃(111), with 3.4 F per nm²", "note": "[surface] + Hhfac → [In with 1 hfac] + HF. With 1 hfac, 1 of the surface's own F has gone to a new site, and that state's energy includes this, on which the methods can differ much. hfac is hexafluoroacetylacetonate. By a learned potential, the surface with 1 hfac on its In atom and 1 F fewer is metastable by about 0.2 eV.", "r²SCAN+rVV10": -0.18, "HSE06-D3(BJ)": -0.18, "rev-vdW-DF2": 0.09, "RPBE": 1.08, "ωB97M-V": -0.23}, {"member": "fluorinated bixbyite Y₂O₃(111), with 3.1 F per nm²", "note": "[surface] + Hhfac → [Y with 1 hfac] + HF. With 1 hfac, 1 of the surface's own F has gone to a new site, and that state's energy includes this, on which the methods can differ much. hfac is hexafluoroacetylacetonate. By a learned potential, the surface with 1 hfac on its Y atom and 1 F fewer is metastable by about 0.6 eV.", "r²SCAN+rVV10": -0.01, "HSE06-D3(BJ)": -0.14, "rev-vdW-DF2": 0.17, "RPBE": 1.05, "ωB97M-V": -0.04}, {"member": "fluorinated monoclinic HfO₂(-111), with 18.3 F per nm²", "note": "[surface] + Hhfac → [Hf with 1 hfac] + HF. It starts from a rebuilt surface, 1.19 eV below the prepared one in r²SCAN+rVV10, in which the Hf atom has already come out onto the surface, 6.3 Å from its site, and has 6 F as neighbours. An O and an F have also traded sites 8 Å from that atom, which gives 0.2 eV of that gain. With 1 hfac, 1 of the surface's own O has changed site. That state's energy includes this, on which the methods can differ much. With 1 hfac, the Hf atom has moved 6.3 Å from its place in the rebuilt surface. hfac is hexafluoroacetylacetonate. The whole face can rebuild to a lower form. Its own record lists a doubt.", "r²SCAN+rVV10": -0.7, "HSE06-D3(BJ)": -0.53, "rev-vdW-DF2": -0.25, "RPBE": 1.25, "ωB97M-V": -0.77}, {"member": "fluorinated monoclinic ZrO₂(-111), with 18.0 F per nm²", "note": "[surface] + Hhfac → [Zr with 1 hfac] + HF. It starts from a rebuilt surface, 0.85 eV below the prepared one in r²SCAN+rVV10, in which the Zr atom has already come out onto the surface, 6.4 Å from its site, and has 6 F as neighbours. An O and an F have also traded sites 8 Å from that atom, which gives 0.2 eV of that gain. With 1 hfac, 1 of the surface's own O has changed site. That state's energy includes this, on which the methods can differ much. With 1 hfac, the Zr atom has moved 6.4 Å from its place in the rebuilt surface. hfac is hexafluoroacetylacetonate. The whole face can rebuild to a lower form. Its own record lists a doubt.", "r²SCAN+rVV10": -0.64, "rev-vdW-DF2": -0.28, "RPBE": 1.19, "ωB97M-V": -0.75}, {"member": "fluorinated rutile SnO₂(110), with 9.3 F per nm²", "note": "[surface] + Hhfac → [Sn with 1 hfac] + HF. hfac is hexafluoroacetylacetonate. Its own record lists a doubt.", "r²SCAN+rVV10": 0.27, "HSE06-D3(BJ)": 0.39, "RPBE": 1.44}, {"member": "fluorinated wurtzite ZnO(10-10), with 11.9 F per nm²", "note": "[surface] + Hhfac → [Zn with 1 hfac] + HF. With 1 hfac, 1 of the surface's own O has changed site. That state's energy includes this, on which the methods can differ much. hfac is hexafluoroacetylacetonate. The whole face can rebuild to a lower form.", "r²SCAN+rVV10": -0.71, "HSE06-D3(BJ)": -0.44, "rev-vdW-DF2": -0.3, "RPBE": 0.77}, {"member": "fluorinated α-Al₂O₃(0001), with 10.2 F per nm²", "note": "[surface] + Hhfac → [Al with 1 hfac] + HF. It starts from a rebuilt surface, 0.97 eV below the prepared one in r²SCAN+rVV10, in which the Al atom has moved 5.5 Å and has 3 F and 3 O as neighbours. With 1 hfac, 1 of the surface's own F has gone to a new site, and that state's energy includes this, on which the methods can differ much. hfac is hexafluoroacetylacetonate. Its own record lists a doubt.", "r²SCAN+rVV10": -0.87, "HSE06-D3(BJ)": -0.85, "RPBE": 0.12}, {"member": "fluorinated α-Al₂O₃(0001), with 15.3 F per nm²", "note": "[surface] + Hhfac → [Al with 1 hfac] + HF. hfac is hexafluoroacetylacetonate. Its own record lists a doubt.", "r²SCAN+rVV10": 1.45, "HSE06-D3(BJ)": 1.32, "rev-vdW-DF2": 1.5, "RPBE": 2.27, "ωB97M-V": 1.18}, {"member": "fluorinated β-Ga₂O₃(010), with 11.6 F per nm²", "note": "[surface] + Hhfac → [Ga with 1 hfac] + HF. hfac is hexafluoroacetylacetonate. By a learned potential, the surface with 1 hfac on its Ga atom and 1 F fewer is metastable by about 0.4 eV. The whole face can rebuild to a lower form.", "rev-vdW-DF2": -0.43, "RPBE": 0.51}, {"member": "α-AlF₃(01-12) at its fivefold site", "note": "[surface] + Hhfac → [Al with 1 hfac] + HF. hfac is hexafluoroacetylacetonate.", "r²SCAN+rVV10": -1.25, "HSE06-D3(BJ)": -0.93, "rev-vdW-DF2": -0.86, "ωB97M-V": -1.21}, {"member": "α-AlF₃(01-12) at its sixfold site", "note": "[surface] + Hhfac → [Al with 1 hfac] + HF. hfac is hexafluoroacetylacetonate.", "r²SCAN+rVV10": -1.24, "HSE06-D3(BJ)": -0.94, "rev-vdW-DF2": -0.86, "ωB97M-V": -1.2}, {"member": "α-AlF₃(01-12) with one added AlF₃ unit", "note": "[surface] + Hhfac → [Al with 1 hfac] + HF. hfac is hexafluoroacetylacetonate. By a learned potential, the surface with 1 hfac on its Al atom and 1 F fewer is metastable by about 0.3 eV.", "r²SCAN+rVV10": -0.66, "RPBE": 0.69, "ωB97M-V": -0.64}, {"member": "α-AlF₃(11-20)", "note": "[surface] + Hhfac → [Al with 1 hfac] + HF. hfac is hexafluoroacetylacetonate.", "r²SCAN+rVV10": -1.33, "HSE06-D3(BJ)": -1.12, "rev-vdW-DF2": -1.0, "RPBE": -0.04, "ωB97M-V": -1.32}, {"member": "α-cristobalite SiO₂(101) with 4.9 F per nm²", "note": "[surface] + Hhfac → [Si with 1 hfac] + HF. hfac is hexafluoroacetylacetonate.", "r²SCAN+rVV10": 0.64, "rev-vdW-DF2": 0.71, "RPBE": 1.35, "ωB97M-V": 0.48}, {"member": "β-PbF₂(111)", "note": "[surface] + Hhfac → [Pb with 1 hfac] + HF. With 1 hfac, 3 of the surface's own F have gone to new sites, and that state's energy includes this, on which the methods can differ much. hfac is hexafluoroacetylacetonate. With a first anionic ligand this site rebuilds locally, which in three cases gained only 0.1 to 0.2 eV in r²SCAN+rVV10. The other methods probably differ mostly over that, and not over the exchange. The vacancy rebuilds likewise. The whole face can rebuild to a lower form. Its own record lists a doubt.", "HSE06-D3(BJ)": -0.32, "rev-vdW-DF2": 0.05, "RPBE": 1.38, "ωB97M-V": -0.66}, {"member": "β-Si₃N₄(0001) with 6.0 F and 6.0 NH per nm²", "note": "[surface] + Hhfac → [Si with 1 hfac] + HF. hfac is hexafluoroacetylacetonate. Its own record lists a doubt.", "rev-vdW-DF2": 0.7, "RPBE": 1.64, "ωB97M-V": 0.47}, {"member": "β-ZrF₄(-111)", "note": "[surface] + Hhfac → [Zr with 1 hfac] + HF. hfac is hexafluoroacetylacetonate.", "r²SCAN+rVV10": -0.15, "HSE06-D3(BJ)": -0.17, "rev-vdW-DF2": 0.02, "RPBE": 0.65, "ωB97M-V": -0.18}, {"member": "β-ZrF₄(100)", "note": "[surface] + Hhfac → [Zr with 1 hfac] + HF. hfac is hexafluoroacetylacetonate.", "r²SCAN+rVV10": -0.7, "rev-vdW-DF2": -0.4}, {"member": "β-ZrF₄(100) with one added ZrF₄ unit", "note": "[surface] + Hhfac → [Zr with 1 hfac] + HF. It starts from a rebuilt surface, 0.06 eV below the prepared one in r²SCAN+rVV10, in which the Zr atom has 6 F as neighbours. HSE06-D3(BJ), rev-vdW-DF2 and above all RPBE put the prepared surface below the rebuilt one, which shifts their values wherever only one side is rebuilt. hfac is hexafluoroacetylacetonate.", "ωB97M-V": -0.53}]}, {"quantity": "the energy for the atom to leave with its ligands, in eV", "methods_and_checks": ["A model of a step in thermal atomic layer etching. Materials and reagents are varied systematically, so this pair needn't be a known or workable etch. Each value is the energy of its equation's right side less the left, so a large positive one is a very unfavourable step. What isn't in square brackets is a gas. Each gas is the one written molecule, though some would condense or form dimers, as those of Al and Ga do strongly. Plane-wave PAW DFT, with no zero-point terms. Learned potentials proposed the structures, r²SCAN+rVV10 converged them, and any other method is a single point on those. RPBE has no dispersion term, so can put a state that dispersion binds, as it does a large adsorbed molecule, far too high. This sort missed our check against the temperatures at which chlorosilanes and TiCl₄ begin to etch fluoride powders, which tests only an order. Over 17 cases, the energy of an atom's whole removal from one flat face in r²SCAN+rVV10 put 28 of 38 like pairs (74%) in the measured order, where the mark was 75% and chance gives 50%. Those cases rest on seven slabs, and no other ligand or sort of surface was tested. With two or more ligands on the atom, one search alone can miss a far lower form. "], "members": [{"member": "CaF₂(111)", "note": "[Ca with 1 hfac] → [vacancy] + CaF(hfac). With 1 hfac, a ligand is mainly bonded to a neighbouring Ca atom.", "r²SCAN+rVV10": 5.63, "HSE06-D3(BJ)": 5.48, "rev-vdW-DF2": 4.88, "RPBE": 2.98, "ωB97M-V": 5.67}, {"member": "CdF₂(111)", "note": "[Cd with 1 hfac] → [vacancy] + CdF(hfac).", "r²SCAN+rVV10": 4.43, "HSE06-D3(BJ)": 3.82, "rev-vdW-DF2": 3.36, "RPBE": 1.35, "ωB97M-V": 4.31}, {"member": "CoF₂(110)", "note": "[Co with 1 hfac] → [vacancy] + CoF(hfac). In r²SCAN+rVV10 the vacancy can heal by 0.5 eV. HSE06-D3(BJ), RPBE and rev-vdW-DF2 are less sure here.", "r²SCAN+rVV10": 4.53, "HSE06-D3(BJ)": 3.94, "rev-vdW-DF2": 3.13, "RPBE": 0.69}, {"member": "CrF₃(01-12) at its fivefold site", "note": "[Cr with 1 hfac] → [vacancy] + CrF₂(hfac). In r²SCAN+rVV10 the vacancy can heal by 1.5 eV. HSE06-D3(BJ) and rev-vdW-DF2 are less sure here. Its own record lists a doubt. ", "r²SCAN+rVV10": 7.2, "HSE06-D3(BJ)": 6.6, "rev-vdW-DF2": 5.71, "RPBE": 2.93}, {"member": "FeF₃(01-12) at its fivefold site", "note": "[Fe with 1 hfac] → [vacancy] + FeF₂(hfac). In r²SCAN+rVV10 the vacancy can heal by 0.5 eV. HSE06-D3(BJ) is less sure here.", "r²SCAN+rVV10": 4.98, "HSE06-D3(BJ)": 3.99, "rev-vdW-DF2": 3.7, "RPBE": 1.26, "ωB97M-V": 4.95}, {"member": "GaF₃(01-12) at its fivefold site", "note": "[Ga with 1 hfac] → [vacancy] + GaF₂(hfac). In r²SCAN+rVV10 the vacancy can heal by 1.1 eV.", "r²SCAN+rVV10": 4.95, "HSE06-D3(BJ)": 4.11, "rev-vdW-DF2": 3.65, "RPBE": 1.11, "ωB97M-V": 4.72}, {"member": "GaF₃(01-12) at its sixfold site", "note": "[Ga with 1 hfac] → [vacancy] + GaF₂(hfac). In r²SCAN+rVV10 the vacancy can heal by 1.0 eV.", "r²SCAN+rVV10": 4.89, "HSE06-D3(BJ)": 4.0, "rev-vdW-DF2": 3.55, "RPBE": 0.85, "ωB97M-V": 4.59}, {"member": "GaF₃(01-12) with one added GaF₃ unit", "note": "[Ga with 1 hfac] → [vacancy] + GaF₂(hfac).", "r²SCAN+rVV10": 2.69, "HSE06-D3(BJ)": 2.16, "rev-vdW-DF2": 1.95, "RPBE": 0.32, "ωB97M-V": 2.55}, {"member": "HfF₄(-111)", "note": "[Hf with 1 hfac] → [vacancy] + HfF₃(hfac). This slab ends otherwise than ZrF₄'s of the same face, with two terminal F on the site for one, so their difference isn't the element's.", "r²SCAN+rVV10": 3.45, "HSE06-D3(BJ)": 3.15, "rev-vdW-DF2": 2.66, "RPBE": 0.72, "ωB97M-V": 3.42}, {"member": "HfF₄(100)", "note": "[Hf with 1 hfac] → [vacancy] + HfF₃(hfac).", "r²SCAN+rVV10": 4.33, "HSE06-D3(BJ)": 3.79, "rev-vdW-DF2": 3.16, "RPBE": 0.45, "ωB97M-V": 4.38}, {"member": "HfF₄(100) with one added HfF₄ unit", "note": "[Hf with 1 hfac] → [vacancy] + HfF₃(hfac). It starts from a rebuilt surface, 0.09 eV below the prepared one in r²SCAN+rVV10, in which the Hf atom has 6 F as neighbours. HSE06-D3(BJ), rev-vdW-DF2 and above all RPBE put the prepared surface below the rebuilt one, which shifts their values wherever only one side is rebuilt. With 1 hfac, 1 of the surface's own F has gone to a new site, and that state's energy includes this, on which the methods can differ much.", "r²SCAN+rVV10": 2.65, "HSE06-D3(BJ)": 2.23, "rev-vdW-DF2": 1.93, "RPBE": 0.01, "ωB97M-V": 2.71}, {"member": "InF₃(01-12)", "note": "[In with 1 hfac] → [vacancy] + InF₂(hfac).", "r²SCAN+rVV10": 4.45, "HSE06-D3(BJ)": 3.95, "rev-vdW-DF2": 3.38, "RPBE": 1.42, "ωB97M-V": 4.28}, {"member": "LaF₃(0001)", "note": "[La with 1 hfac] → [vacancy] + LaF₂(hfac).", "r²SCAN+rVV10": 6.14, "HSE06-D3(BJ)": 5.68, "rev-vdW-DF2": 5.07, "RPBE": 2.11, "ωB97M-V": 6.32}, {"member": "LiF(100)", "note": "[Li with 1 hfac] → [vacancy] + Li(hfac).", "r²SCAN+rVV10": 2.43, "HSE06-D3(BJ)": 2.6, "rev-vdW-DF2": 2.08, "RPBE": 1.11, "ωB97M-V": 2.35}, {"member": "MgF₂(110)", "note": "[Mg with 1 hfac] → [vacancy] + MgF(hfac). In r²SCAN+rVV10 the vacancy can heal by 1.0 eV.", "r²SCAN+rVV10": 5.98, "HSE06-D3(BJ)": 5.59, "rev-vdW-DF2": 5.05, "RPBE": 3.02, "ωB97M-V": 5.74}, {"member": "NiF₂(110)", "note": "[Ni with 1 hfac] → [vacancy] + NiF(hfac). In r²SCAN+rVV10 the vacancy can heal by 0.9 eV. HSE06-D3(BJ) is less sure here.", "r²SCAN+rVV10": 5.7, "HSE06-D3(BJ)": 4.85, "rev-vdW-DF2": 3.98, "RPBE": 1.44, "ωB97M-V": 5.62}, {"member": "SnF₄(001)", "note": "[Sn with 1 hfac] → [vacancy] + SnF₃(hfac).", "r²SCAN+rVV10": 4.38, "HSE06-D3(BJ)": 3.72, "rev-vdW-DF2": 3.05, "ωB97M-V": 4.14}, {"member": "YF₃(010)", "note": "[Y with 1 hfac] → [vacancy] + YF₂(hfac).", "r²SCAN+rVV10": 6.05, "HSE06-D3(BJ)": 5.36, "rev-vdW-DF2": 4.95, "RPBE": 2.06, "ωB97M-V": 6.17}, {"member": "YF₃(010) with one added YF₃ unit", "note": "[Y with 1 hfac] → [vacancy] + YF₂(hfac).", "r²SCAN+rVV10": 3.26, "HSE06-D3(BJ)": 3.06, "rev-vdW-DF2": 2.67, "RPBE": 1.34, "ωB97M-V": 3.2}, {"member": "ZnF₂(101)", "note": "[Zn with 1 hfac] → [vacancy] + ZnF(hfac).", "r²SCAN+rVV10": 3.91, "HSE06-D3(BJ)": 3.47, "rev-vdW-DF2": 3.06, "RPBE": 1.34, "ωB97M-V": 3.71}, {"member": "ZnF₂(110)", "note": "[Zn with 1 hfac] → [vacancy] + ZnF(hfac). In r²SCAN+rVV10 the vacancy can heal by 0.7 eV.", "r²SCAN+rVV10": 4.15, "HSE06-D3(BJ)": 3.45, "rev-vdW-DF2": 3.0, "ωB97M-V": 3.9}, {"member": "ZnF₂(110) with one added ZnF₂ unit", "note": "[Zn with 1 hfac] → [vacancy] + ZnF(hfac).", "r²SCAN+rVV10": 3.01, "HSE06-D3(BJ)": 2.46, "rev-vdW-DF2": 2.16, "RPBE": 0.48, "ωB97M-V": 2.8}, {"member": "amorphous AlF₃", "note": "[Al with 1 hfac] → [vacancy] + AlF₂(hfac). Its own record lists a doubt.", "r²SCAN+rVV10": 3.84, "HSE06-D3(BJ)": 3.31, "rev-vdW-DF2": 3.15, "RPBE": 1.5, "ωB97M-V": 3.72}, {"member": "amorphous AlOF", "note": "[Al with 1 hfac] → [vacancy] + AlF₂(hfac). It starts from a rebuilt surface, 0.21 eV below the prepared one in r²SCAN+rVV10, in which the Al atom has 4 F and 2 O as neighbours. An O and an F have also traded sites about 5 Å from that atom, which gives 0.05 eV of that gain. With 1 hfac, 1 of the surface's own O has changed site. That state's energy includes this, on which the methods can differ much. Around the vacancy, 1 of the surface's own O has changed site. That state's energy includes this, on which the methods can differ much. By a learned potential, the surface with 1 hfac on its Al atom and 1 F fewer is metastable by about 0.3 eV. In r²SCAN+rVV10 the vacancy can heal by 0.8 eV. Its own record lists a doubt.", "r²SCAN+rVV10": 4.91, "HSE06-D3(BJ)": 4.5, "rev-vdW-DF2": 3.94, "RPBE": 1.38, "ωB97M-V": 4.81}, {"member": "amorphous Al₂O₃ with 7.2 F per nm²", "note": "[Al with 1 hfac] → [vacancy] + AlF₂(hfac). With 1 hfac, the Al atom has moved 2.9 Å from its site. The whole face can rebuild to a lower form. Its own record lists a doubt.", "r²SCAN+rVV10": 3.08, "HSE06-D3(BJ)": 2.91, "rev-vdW-DF2": 2.64, "RPBE": 1.25, "ωB97M-V": 3.09}, {"member": "amorphous GaF₃", "note": "[Ga with 1 hfac] → [vacancy] + GaF₂(hfac). In r²SCAN+rVV10 the vacancy can heal by 0.1 eV. Its own record lists a doubt.", "r²SCAN+rVV10": 3.0, "HSE06-D3(BJ)": 2.61, "rev-vdW-DF2": 2.33, "RPBE": 1.16, "ωB97M-V": 2.91}, {"member": "amorphous HfF₄", "note": "[Hf with 1 hfac] → [vacancy] + HfF₃(hfac). Its own record lists a doubt.", "r²SCAN+rVV10": 3.5, "HSE06-D3(BJ)": 3.22, "rev-vdW-DF2": 2.68, "ωB97M-V": 3.56}, {"member": "amorphous HfOF₂", "note": "[Hf with 1 hfac] → [vacancy] + HfF₃(hfac). It starts from a rebuilt surface, 0.24 eV below the prepared one in r²SCAN+rVV10, in which the Hf atom has moved 2.1 Å and has 6 F and 1 O as neighbours. With 1 hfac, 1 of the surface's own F has gone to a new site, and that state's energy includes this, on which the methods can differ much. Its own record lists a doubt.", "r²SCAN+rVV10": 3.47, "HSE06-D3(BJ)": 2.98, "rev-vdW-DF2": 2.56, "ωB97M-V": 3.56}, {"member": "amorphous HfO₂ with 6.7 F per nm²", "note": "[Hf with 1 hfac] → [vacancy] + HfF₃(hfac). It starts from a rebuilt surface, 0.21 eV below the prepared one in r²SCAN+rVV10, in which the Hf atom has 5 F and 1 O as neighbours. An O and an F beside that atom have traded sites. With 1 hfac, 1 of the surface's own O has changed site. That state's energy includes this, on which the methods can differ much. Around the vacancy, 1 of the surface's own O has changed site. That state's energy includes this, on which the methods can differ much. The whole face can rebuild to a lower form. Its own record lists a doubt.", "r²SCAN+rVV10": 4.74, "HSE06-D3(BJ)": 4.34, "rev-vdW-DF2": 3.6, "RPBE": 0.83, "ωB97M-V": 4.99}, {"member": "amorphous ZrF₄", "note": "[Zr with 1 hfac] → [vacancy] + ZrF₃(hfac). Its own record lists a doubt.", "r²SCAN+rVV10": 3.25, "HSE06-D3(BJ)": 3.0, "rev-vdW-DF2": 2.59, "ωB97M-V": 3.26}, {"member": "fluorinated anatase TiO₂(101), with 10.3 F per nm²", "note": "[Ti with 1 hfac] → [vacancy] + TiF₃(hfac). Around the vacancy, 1 of the surface's own O has changed site. That state's energy includes this, on which the methods can differ much.", "r²SCAN+rVV10": 3.52, "HSE06-D3(BJ)": 3.45, "rev-vdW-DF2": 2.72, "RPBE": 0.27, "ωB97M-V": 3.46}, {"member": "fluorinated bixbyite In₂O₃(111), with 3.4 F per nm²", "note": "[In with 1 hfac] → [vacancy] + InF₂(hfac). With 1 hfac, 1 of the surface's own F has gone to a new site, and that state's energy includes this, on which the methods can differ much. By a learned potential, the surface with 1 hfac on its In atom and 1 F fewer is metastable by about 0.2 eV.", "r²SCAN+rVV10": 6.02, "HSE06-D3(BJ)": 5.56, "rev-vdW-DF2": 4.8, "RPBE": 2.31, "ωB97M-V": 6.08}, {"member": "fluorinated bixbyite Y₂O₃(111), with 3.1 F per nm²", "note": "[Y with 1 hfac] → [vacancy] + YF₂(hfac). With 1 hfac, 1 of the surface's own F has gone to a new site, and that state's energy includes this, on which the methods can differ much. By a learned potential, the surface with 1 hfac on its Y atom and 1 F fewer is metastable by about 0.6 eV.", "r²SCAN+rVV10": 7.77, "HSE06-D3(BJ)": 7.62, "rev-vdW-DF2": 6.78, "RPBE": 4.2, "ωB97M-V": 8.04}, {"member": "fluorinated monoclinic HfO₂(-111), with 18.3 F per nm²", "note": "[Hf with 1 hfac] → [vacancy] + HfF₃(hfac). It starts from a rebuilt surface, 1.19 eV below the prepared one in r²SCAN+rVV10, in which the Hf atom has already come out onto the surface, 6.3 Å from its site, and has 6 F as neighbours. An O and an F have also traded sites 8 Å from that atom, which gives 0.2 eV of that gain. With 1 hfac, 1 of the surface's own O has changed site. That state's energy includes this, on which the methods can differ much. With 1 hfac, the Hf atom has moved 6.3 Å from its place in the rebuilt surface. The whole face can rebuild to a lower form. Its own record lists a doubt.", "r²SCAN+rVV10": 3.35, "HSE06-D3(BJ)": 3.01, "rev-vdW-DF2": 2.42, "RPBE": -0.02, "ωB97M-V": 3.46}, {"member": "fluorinated monoclinic ZrO₂(-111), with 18.0 F per nm²", "note": "[Zr with 1 hfac] → [vacancy] + ZrF₃(hfac). It starts from a rebuilt surface, 0.85 eV below the prepared one in r²SCAN+rVV10, in which the Zr atom has already come out onto the surface, 6.4 Å from its site, and has 6 F as neighbours. An O and an F have also traded sites 8 Å from that atom, which gives 0.2 eV of that gain. With 1 hfac, 1 of the surface's own O has changed site. That state's energy includes this, on which the methods can differ much. With 1 hfac, the Zr atom has moved 6.4 Å from its place in the rebuilt surface. The whole face can rebuild to a lower form. Its own record lists a doubt.", "r²SCAN+rVV10": 3.21, "HSE06-D3(BJ)": 2.97, "rev-vdW-DF2": 2.4, "RPBE": -0.07, "ωB97M-V": 3.34}, {"member": "fluorinated rutile SnO₂(110), with 9.3 F per nm²", "note": "[Sn with 1 hfac] → [vacancy] + SnF₃(hfac). Its own record lists a doubt.", "r²SCAN+rVV10": 5.46, "HSE06-D3(BJ)": 5.18, "rev-vdW-DF2": 4.19, "RPBE": 1.36}, {"member": "fluorinated wurtzite ZnO(10-10), with 11.9 F per nm²", "note": "[Zn with 1 hfac] → [vacancy] + ZnF(hfac). With 1 hfac, 1 of the surface's own O has changed site. That state's energy includes this, on which the methods can differ much. Around the vacancy, 1 of the surface's own O has changed site. That state's energy includes this, on which the methods can differ much. The whole face can rebuild to a lower form.", "r²SCAN+rVV10": 2.95, "HSE06-D3(BJ)": 2.51, "rev-vdW-DF2": 2.16, "RPBE": 0.4, "ωB97M-V": 2.88}, {"member": "fluorinated α-Al₂O₃(0001), with 10.2 F per nm²", "note": "[Al with 1 hfac] → [vacancy] + AlF₂(hfac). It starts from a rebuilt surface, 0.97 eV below the prepared one in r²SCAN+rVV10, in which the Al atom has moved 5.5 Å and has 3 F and 3 O as neighbours. With 1 hfac, 1 of the surface's own F has gone to a new site, and that state's energy includes this, on which the methods can differ much. Its own record lists a doubt.", "r²SCAN+rVV10": 4.37, "HSE06-D3(BJ)": 4.21, "rev-vdW-DF2": 3.77, "RPBE": 2.09, "ωB97M-V": 4.29}, {"member": "fluorinated α-Al₂O₃(0001), with 15.3 F per nm²", "note": "[Al with 1 hfac] → [vacancy] + AlF₂(hfac). Its own record lists a doubt.", "r²SCAN+rVV10": 2.46, "HSE06-D3(BJ)": 2.35, "rev-vdW-DF2": 1.7, "RPBE": -0.48, "ωB97M-V": 2.55}, {"member": "fluorinated β-Ga₂O₃(010), with 11.6 F per nm²", "note": "[Ga with 1 hfac] → [vacancy] + GaF₂(hfac). By a learned potential, the surface with 1 hfac on its Ga atom and 1 F fewer is metastable by about 0.4 eV. In r²SCAN+rVV10 the vacancy can heal by 1.2 eV. The whole face can rebuild to a lower form.", "r²SCAN+rVV10": 4.85, "HSE06-D3(BJ)": 4.12, "rev-vdW-DF2": 3.73, "RPBE": 1.2, "ωB97M-V": 4.8}, {"member": "α-AlF₃(01-12) at its fivefold site", "note": "[Al with 1 hfac] → [vacancy] + AlF₂(hfac). In r²SCAN+rVV10 the vacancy can heal by 0.7 eV.", "r²SCAN+rVV10": 6.0, "HSE06-D3(BJ)": 5.23, "rev-vdW-DF2": 4.82, "RPBE": 2.17, "ωB97M-V": 5.74}, {"member": "α-AlF₃(01-12) at its sixfold site", "note": "[Al with 1 hfac] → [vacancy] + AlF₂(hfac). In r²SCAN+rVV10 the vacancy can heal by 0.8 eV.", "r²SCAN+rVV10": 6.05, "HSE06-D3(BJ)": 5.31, "rev-vdW-DF2": 4.87, "RPBE": 2.29, "ωB97M-V": 5.79}, {"member": "α-AlF₃(01-12) with one added AlF₃ unit", "note": "[Al with 1 hfac] → [vacancy] + AlF₂(hfac). By a learned potential, the surface with 1 hfac on its Al atom and 1 F fewer is metastable by about 0.3 eV.", "r²SCAN+rVV10": 3.22, "HSE06-D3(BJ)": 2.63, "rev-vdW-DF2": 2.46, "RPBE": 0.47, "ωB97M-V": 3.03}, {"member": "α-AlF₃(11-20)", "note": "[Al with 1 hfac] → [vacancy] + AlF₂(hfac). In r²SCAN+rVV10 the vacancy can heal by 0.9 eV.", "r²SCAN+rVV10": 4.66, "HSE06-D3(BJ)": 4.1, "rev-vdW-DF2": 3.72, "RPBE": 1.62, "ωB97M-V": 4.44}, {"member": "β-PbF₂(111)", "note": "[Pb with 1 hfac] → [vacancy] + PbF(hfac). With 1 hfac, 3 of the surface's own F have gone to new sites, and that state's energy includes this, on which the methods can differ much. With a first anionic ligand this site rebuilds locally, which in three cases gained only 0.1 to 0.2 eV in r²SCAN+rVV10. The other methods probably differ mostly over that, and not over the exchange. The vacancy rebuilds likewise. The whole face can rebuild to a lower form. Its own record lists a doubt.", "r²SCAN+rVV10": 2.96, "HSE06-D3(BJ)": 3.02, "rev-vdW-DF2": 2.85, "RPBE": 1.31, "ωB97M-V": 3.04}, {"member": "β-ZrF₄(-111)", "note": "[Zr with 1 hfac] → [vacancy] + ZrF₃(hfac).", "r²SCAN+rVV10": 2.81, "HSE06-D3(BJ)": 2.51, "rev-vdW-DF2": 2.02, "RPBE": 0.11, "ωB97M-V": 2.8}, {"member": "β-ZrF₄(100)", "note": "[Zr with 1 hfac] → [vacancy] + ZrF₃(hfac).", "r²SCAN+rVV10": 4.07, "HSE06-D3(BJ)": 3.61, "rev-vdW-DF2": 2.99, "RPBE": 0.27, "ωB97M-V": 4.11}, {"member": "β-ZrF₄(100) with one added ZrF₄ unit", "note": "[Zr with 1 hfac] → [vacancy] + ZrF₃(hfac). It starts from a rebuilt surface, 0.06 eV below the prepared one in r²SCAN+rVV10, in which the Zr atom has 6 F as neighbours. HSE06-D3(BJ), rev-vdW-DF2 and above all RPBE put the prepared surface below the rebuilt one, which shifts their values wherever only one side is rebuilt.", "r²SCAN+rVV10": 2.51, "HSE06-D3(BJ)": 2.09, "rev-vdW-DF2": 1.73, "RPBE": -0.26, "ωB97M-V": 2.52}]}, {"quantity": "the energy of the whole removal from this site, in eV", "methods_and_checks": ["A model of a step in thermal atomic layer etching. Materials and reagents are varied systematically, so this pair needn't be a known or workable etch. Each value is the energy of its equation's right side less the left, so a large positive one is a very unfavourable step. What isn't in square brackets is a gas. Each gas is the one written molecule, though some would condense or form dimers, as those of Al and Ga do strongly. Plane-wave PAW DFT, with no zero-point terms. Learned potentials proposed the structures, r²SCAN+rVV10 converged them, and any other method is a single point on those. RPBE has no dispersion term, so can put a state that dispersion binds, as it does a large adsorbed molecule, far too high. This sort missed our check against the temperatures at which chlorosilanes and TiCl₄ begin to etch fluoride powders, which tests only an order. Over 17 cases, the energy of an atom's whole removal from one flat face in r²SCAN+rVV10 put 28 of 38 like pairs (74%) in the measured order, where the mark was 75% and chance gives 50%. Those cases rest on seven slabs, and no other ligand or sort of surface was tested. With two or more ligands on the atom, one search alone can miss a far lower form. "], "members": [{"member": "CaF₂(111)", "note": "[surface] + Hhfac → [vacancy] + CaF(hfac) + HF.", "r²SCAN+rVV10": 5.7, "HSE06-D3(BJ)": 5.57, "rev-vdW-DF2": 5.18, "RPBE": 4.06, "ωB97M-V": 5.76}, {"member": "CdF₂(111)", "note": "[surface] + Hhfac → [vacancy] + CdF(hfac) + HF.", "r²SCAN+rVV10": 4.33, "HSE06-D3(BJ)": 3.76, "rev-vdW-DF2": 3.48, "RPBE": 2.21, "ωB97M-V": 4.22}, {"member": "CoF₂(110)", "note": "[surface] + Hhfac → [vacancy] + CoF(hfac) + HF. In r²SCAN+rVV10 the vacancy can heal by 0.5 eV. HSE06-D3(BJ), RPBE and rev-vdW-DF2 are less sure here.", "r²SCAN+rVV10": 3.62, "HSE06-D3(BJ)": 3.43, "rev-vdW-DF2": 2.47, "RPBE": 1.33}, {"member": "CrF₃(01-12) at its fivefold site", "note": "[surface] + Hhfac → [vacancy] + CrF₂(hfac) + HF. In r²SCAN+rVV10 the vacancy can heal by 1.5 eV. HSE06-D3(BJ) and rev-vdW-DF2 are less sure here. Its own record lists a doubt. ", "r²SCAN+rVV10": 5.6, "HSE06-D3(BJ)": 5.35, "rev-vdW-DF2": 4.47, "RPBE": 2.97}, {"member": "FeF₃(01-12) at its fivefold site", "note": "[surface] + Hhfac → [vacancy] + FeF₂(hfac) + HF. In r²SCAN+rVV10 the vacancy can heal by 0.5 eV. HSE06-D3(BJ) is less sure here.", "r²SCAN+rVV10": 4.05, "HSE06-D3(BJ)": 3.55, "rev-vdW-DF2": 3.19, "RPBE": 2.02, "ωB97M-V": 4.05}, {"member": "GaF₃(01-12) at its fivefold site", "note": "[surface] + Hhfac → [vacancy] + GaF₂(hfac) + HF. In r²SCAN+rVV10 the vacancy can heal by 1.1 eV.", "r²SCAN+rVV10": 3.9, "HSE06-D3(BJ)": 3.41, "rev-vdW-DF2": 3.05, "RPBE": 1.78, "ωB97M-V": 3.71}, {"member": "GaF₃(01-12) at its sixfold site", "note": "[surface] + Hhfac → [vacancy] + GaF₂(hfac) + HF. In r²SCAN+rVV10 the vacancy can heal by 1.0 eV.", "r²SCAN+rVV10": 3.81, "HSE06-D3(BJ)": 3.29, "rev-vdW-DF2": 2.94, "RPBE": 1.56, "ωB97M-V": 3.55}, {"member": "GaF₃(01-12) with one added GaF₃ unit", "note": "[surface] + Hhfac → [vacancy] + GaF₂(hfac) + HF.", "r²SCAN+rVV10": 2.14, "HSE06-D3(BJ)": 1.67, "rev-vdW-DF2": 1.47, "RPBE": 0.44, "ωB97M-V": 1.96}, {"member": "HfF₄(-111)", "note": "[surface] + Hhfac → [vacancy] + HfF₃(hfac) + HF. This slab ends otherwise than ZrF₄'s of the same face, with two terminal F on the site for one, so their difference isn't the element's.", "r²SCAN+rVV10": 2.83, "HSE06-D3(BJ)": 2.68, "rev-vdW-DF2": 2.34, "RPBE": 1.36, "ωB97M-V": 2.77}, {"member": "HfF₄(100)", "note": "[surface] + Hhfac → [vacancy] + HfF₃(hfac) + HF.", "r²SCAN+rVV10": 3.51, "HSE06-D3(BJ)": 3.11, "rev-vdW-DF2": 2.68, "RPBE": 1.01, "ωB97M-V": 3.51}, {"member": "HfF₄(100) with one added HfF₄ unit", "note": "[surface] + Hhfac → [vacancy] + HfF₃(hfac) + HF. It starts from a rebuilt surface, 0.09 eV below the prepared one in r²SCAN+rVV10, in which the Hf atom has 6 F as neighbours. HSE06-D3(BJ), rev-vdW-DF2 and above all RPBE put the prepared surface below the rebuilt one, which shifts their values wherever only one side is rebuilt.", "r²SCAN+rVV10": 2.08, "HSE06-D3(BJ)": 1.49, "rev-vdW-DF2": 1.25, "ωB97M-V": 2.09}, {"member": "InF₃(01-12)", "note": "[surface] + Hhfac → [vacancy] + InF₂(hfac) + HF.", "r²SCAN+rVV10": 4.04, "HSE06-D3(BJ)": 3.62, "rev-vdW-DF2": 3.2, "RPBE": 2.01, "ωB97M-V": 3.85}, {"member": "LaF₃(0001)", "note": "[surface] + Hhfac → [vacancy] + LaF₂(hfac) + HF.", "r²SCAN+rVV10": 5.79, "HSE06-D3(BJ)": 5.3, "rev-vdW-DF2": 4.88, "RPBE": 2.72, "ωB97M-V": 5.89}, {"member": "LiF(100)", "note": "[surface] + Hhfac → [vacancy] + Li(hfac) + HF.", "r²SCAN+rVV10": 3.07, "HSE06-D3(BJ)": 3.09, "rev-vdW-DF2": 2.78, "RPBE": 2.22, "ωB97M-V": 2.96}, {"member": "MgF₂(110)", "note": "[surface] + Hhfac → [vacancy] + MgF(hfac) + HF. In r²SCAN+rVV10 the vacancy can heal by 1.0 eV.", "r²SCAN+rVV10": 5.29, "HSE06-D3(BJ)": 5.02, "rev-vdW-DF2": 4.64, "RPBE": 3.64, "ωB97M-V": 5.05}, {"member": "NiF₂(110)", "note": "[surface] + Hhfac → [vacancy] + NiF(hfac) + HF. In r²SCAN+rVV10 the vacancy can heal by 0.9 eV. HSE06-D3(BJ) is less sure here.", "r²SCAN+rVV10": 4.7, "HSE06-D3(BJ)": 4.27, "rev-vdW-DF2": 3.35, "RPBE": 2.14, "ωB97M-V": 4.71}, {"member": "SnF₄(001)", "note": "[surface] + Hhfac → [vacancy] + SnF₃(hfac) + HF.", "r²SCAN+rVV10": 4.34, "HSE06-D3(BJ)": 3.88, "rev-vdW-DF2": 3.19, "RPBE": 1.6, "ωB97M-V": 4.1}, {"member": "YF₃(010)", "note": "[surface] + Hhfac → [vacancy] + YF₂(hfac) + HF.", "r²SCAN+rVV10": 5.75, "HSE06-D3(BJ)": 5.14, "rev-vdW-DF2": 4.87, "RPBE": 2.92, "ωB97M-V": 5.82}, {"member": "YF₃(010) with one added YF₃ unit", "note": "[surface] + Hhfac → [vacancy] + YF₂(hfac) + HF.", "r²SCAN+rVV10": 2.68, "HSE06-D3(BJ)": 2.5, "rev-vdW-DF2": 2.27, "RPBE": 1.32, "ωB97M-V": 2.57}, {"member": "ZnF₂(101)", "note": "[surface] + Hhfac → [vacancy] + ZnF(hfac) + HF.", "r²SCAN+rVV10": 3.2, "HSE06-D3(BJ)": 2.96, "rev-vdW-DF2": 2.64, "RPBE": 1.82, "ωB97M-V": 3.07}, {"member": "ZnF₂(110)", "note": "[surface] + Hhfac → [vacancy] + ZnF(hfac) + HF. In r²SCAN+rVV10 the vacancy can heal by 0.7 eV.", "r²SCAN+rVV10": 3.51, "HSE06-D3(BJ)": 3.06, "rev-vdW-DF2": 2.74, "RPBE": 1.59, "ωB97M-V": 3.32}, {"member": "ZnF₂(110) with one added ZnF₂ unit", "note": "[surface] + Hhfac → [vacancy] + ZnF(hfac) + HF.", "r²SCAN+rVV10": 2.04, "HSE06-D3(BJ)": 1.63, "rev-vdW-DF2": 1.43, "RPBE": 0.48, "ωB97M-V": 1.87}, {"member": "amorphous AlF₃", "note": "[surface] + Hhfac → [vacancy] + AlF₂(hfac) + HF. Its own record lists a doubt.", "r²SCAN+rVV10": 3.44, "HSE06-D3(BJ)": 3.0, "rev-vdW-DF2": 2.88, "RPBE": 1.78, "ωB97M-V": 3.27}, {"member": "amorphous AlOF", "note": "[surface] + Hhfac → [vacancy] + AlF₂(hfac) + HF. It starts from a rebuilt surface, 0.21 eV below the prepared one in r²SCAN+rVV10, in which the Al atom has 4 F and 2 O as neighbours. An O and an F have also traded sites about 5 Å from that atom, which gives 0.05 eV of that gain. Around the vacancy, 1 of the surface's own O has changed site. That state's energy includes this, on which the methods can differ much. In r²SCAN+rVV10 the vacancy can heal by 0.8 eV. Its own record lists a doubt.", "r²SCAN+rVV10": 4.62, "HSE06-D3(BJ)": 4.3, "rev-vdW-DF2": 3.78, "RPBE": 2.14, "ωB97M-V": 4.48}, {"member": "amorphous Al₂O₃ with 7.2 F per nm²", "note": "[surface] + Hhfac → [vacancy] + AlF₂(hfac) + HF. The whole face can rebuild to a lower form. Its own record lists a doubt.", "r²SCAN+rVV10": 2.37, "HSE06-D3(BJ)": 2.28, "rev-vdW-DF2": 1.96, "RPBE": 1.1, "ωB97M-V": 2.23}, {"member": "amorphous GaF₃", "note": "[surface] + Hhfac → [vacancy] + GaF₂(hfac) + HF. In r²SCAN+rVV10 the vacancy can heal by 0.1 eV. Its own record lists a doubt.", "r²SCAN+rVV10": 2.25, "HSE06-D3(BJ)": 1.96, "rev-vdW-DF2": 1.77, "RPBE": 1.18, "ωB97M-V": 2.14}, {"member": "amorphous HfF₄", "note": "[surface] + Hhfac → [vacancy] + HfF₃(hfac) + HF. Its own record lists a doubt.", "r²SCAN+rVV10": 2.86, "HSE06-D3(BJ)": 2.61, "rev-vdW-DF2": 2.21, "ωB97M-V": 2.88}, {"member": "amorphous HfOF₂", "note": "[surface] + Hhfac → [vacancy] + HfF₃(hfac) + HF. It starts from a rebuilt surface, 0.24 eV below the prepared one in r²SCAN+rVV10, in which the Hf atom has moved 2.1 Å and has 6 F and 1 O as neighbours. Its own record lists a doubt.", "r²SCAN+rVV10": 3.06, "HSE06-D3(BJ)": 2.53, "rev-vdW-DF2": 2.24, "ωB97M-V": 3.11}, {"member": "amorphous HfO₂ with 6.7 F per nm²", "note": "[surface] + Hhfac → [vacancy] + HfF₃(hfac) + HF. It starts from a rebuilt surface, 0.21 eV below the prepared one in r²SCAN+rVV10, in which the Hf atom has 5 F and 1 O as neighbours. An O and an F beside that atom have traded sites. Around the vacancy, 1 of the surface's own O has changed site. That state's energy includes this, on which the methods can differ much. The whole face can rebuild to a lower form. Its own record lists a doubt.", "r²SCAN+rVV10": 4.4, "HSE06-D3(BJ)": 4.15, "rev-vdW-DF2": 3.62, "RPBE": 2.17, "ωB97M-V": 4.49}, {"member": "amorphous ZrF₄", "note": "[surface] + Hhfac → [vacancy] + ZrF₃(hfac) + HF. Its own record lists a doubt.", "r²SCAN+rVV10": 2.89, "HSE06-D3(BJ)": 2.66, "rev-vdW-DF2": 2.41, "ωB97M-V": 2.85}, {"member": "fluorinated anatase TiO₂(101), with 10.3 F per nm²", "note": "[surface] + Hhfac → [vacancy] + TiF₃(hfac) + HF. Around the vacancy, 1 of the surface's own O has changed site. That state's energy includes this, on which the methods can differ much.", "r²SCAN+rVV10": 3.65, "HSE06-D3(BJ)": 3.71, "rev-vdW-DF2": 3.04, "RPBE": 1.59, "ωB97M-V": 3.64}, {"member": "fluorinated bixbyite In₂O₃(111), with 3.4 F per nm²", "note": "[surface] + Hhfac → [vacancy] + InF₂(hfac) + HF.", "r²SCAN+rVV10": 5.84, "HSE06-D3(BJ)": 5.38, "rev-vdW-DF2": 4.89, "RPBE": 3.39, "ωB97M-V": 5.86}, {"member": "fluorinated bixbyite Y₂O₃(111), with 3.1 F per nm²", "note": "[surface] + Hhfac → [vacancy] + YF₂(hfac) + HF.", "r²SCAN+rVV10": 7.76, "HSE06-D3(BJ)": 7.48, "rev-vdW-DF2": 6.94, "RPBE": 5.24, "ωB97M-V": 8.0}, {"member": "fluorinated monoclinic HfO₂(-111), with 18.3 F per nm²", "note": "[surface] + Hhfac → [vacancy] + HfF₃(hfac) + HF. It starts from a rebuilt surface, 1.19 eV below the prepared one in r²SCAN+rVV10, in which the Hf atom has already come out onto the surface, 6.3 Å from its site, and has 6 F as neighbours. An O and an F have also traded sites 8 Å from that atom, which gives 0.2 eV of that gain. The whole face can rebuild to a lower form. Its own record lists a doubt.", "r²SCAN+rVV10": 2.65, "HSE06-D3(BJ)": 2.47, "rev-vdW-DF2": 2.18, "ωB97M-V": 2.69}, {"member": "fluorinated monoclinic ZrO₂(-111), with 18.0 F per nm²", "note": "[surface] + Hhfac → [vacancy] + ZrF₃(hfac) + HF. It starts from a rebuilt surface, 0.85 eV below the prepared one in r²SCAN+rVV10, in which the Zr atom has already come out onto the surface, 6.4 Å from its site, and has 6 F as neighbours. An O and an F have also traded sites 8 Å from that atom, which gives 0.2 eV of that gain. The whole face can rebuild to a lower form. Its own record lists a doubt.", "r²SCAN+rVV10": 2.57, "HSE06-D3(BJ)": 2.39, "rev-vdW-DF2": 2.12, "RPBE": 1.13, "ωB97M-V": 2.58}, {"member": "fluorinated rutile SnO₂(110), with 9.3 F per nm²", "note": "[surface] + Hhfac → [vacancy] + SnF₃(hfac) + HF. Its own record lists a doubt.", "r²SCAN+rVV10": 5.73, "HSE06-D3(BJ)": 5.57, "rev-vdW-DF2": 4.6, "RPBE": 2.8, "ωB97M-V": 5.79}, {"member": "fluorinated wurtzite ZnO(10-10), with 11.9 F per nm²", "note": "[surface] + Hhfac → [vacancy] + ZnF(hfac) + HF. Around the vacancy, 1 of the surface's own O has changed site. That state's energy includes this, on which the methods can differ much. The whole face can rebuild to a lower form.", "r²SCAN+rVV10": 2.25, "HSE06-D3(BJ)": 2.07, "rev-vdW-DF2": 1.86, "RPBE": 1.17, "ωB97M-V": 2.14}, {"member": "fluorinated α-Al₂O₃(0001), with 10.2 F per nm²", "note": "[surface] + Hhfac → [vacancy] + AlF₂(hfac) + HF. It starts from a rebuilt surface, 0.97 eV below the prepared one in r²SCAN+rVV10, in which the Al atom has moved 5.5 Å and has 3 F and 3 O as neighbours. Its own record lists a doubt.", "r²SCAN+rVV10": 3.51, "HSE06-D3(BJ)": 3.35, "rev-vdW-DF2": 3.08, "RPBE": 2.21, "ωB97M-V": 3.37}, {"member": "fluorinated α-Al₂O₃(0001), with 15.3 F per nm²", "note": "[surface] + Hhfac → [vacancy] + AlF₂(hfac) + HF. Its own record lists a doubt.", "r²SCAN+rVV10": 3.91, "HSE06-D3(BJ)": 3.67, "rev-vdW-DF2": 3.2, "RPBE": 1.8, "ωB97M-V": 3.74}, {"member": "fluorinated β-Ga₂O₃(010), with 11.6 F per nm²", "note": "[surface] + Hhfac → [vacancy] + GaF₂(hfac) + HF. In r²SCAN+rVV10 the vacancy can heal by 1.2 eV. The whole face can rebuild to a lower form.", "r²SCAN+rVV10": 4.12, "HSE06-D3(BJ)": 3.53, "rev-vdW-DF2": 3.3, "RPBE": 1.71, "ωB97M-V": 4.07}, {"member": "α-AlF₃(01-12) at its fivefold site", "note": "[surface] + Hhfac → [vacancy] + AlF₂(hfac) + HF. In r²SCAN+rVV10 the vacancy can heal by 0.7 eV.", "r²SCAN+rVV10": 4.75, "HSE06-D3(BJ)": 4.3, "rev-vdW-DF2": 3.95, "RPBE": 2.58, "ωB97M-V": 4.53}, {"member": "α-AlF₃(01-12) at its sixfold site", "note": "[surface] + Hhfac → [vacancy] + AlF₂(hfac) + HF. In r²SCAN+rVV10 the vacancy can heal by 0.8 eV.", "r²SCAN+rVV10": 4.81, "HSE06-D3(BJ)": 4.37, "rev-vdW-DF2": 4.01, "RPBE": 2.67, "ωB97M-V": 4.59}, {"member": "α-AlF₃(01-12) with one added AlF₃ unit", "note": "[surface] + Hhfac → [vacancy] + AlF₂(hfac) + HF.", "r²SCAN+rVV10": 2.56, "HSE06-D3(BJ)": 2.26, "rev-vdW-DF2": 2.05, "RPBE": 1.16, "ωB97M-V": 2.39}, {"member": "α-AlF₃(11-20)", "note": "[surface] + Hhfac → [vacancy] + AlF₂(hfac) + HF. In r²SCAN+rVV10 the vacancy can heal by 0.9 eV.", "r²SCAN+rVV10": 3.33, "HSE06-D3(BJ)": 2.97, "rev-vdW-DF2": 2.72, "RPBE": 1.58, "ωB97M-V": 3.12}, {"member": "β-PbF₂(111)", "note": "[surface] + Hhfac → [vacancy] + PbF(hfac) + HF. With a first anionic ligand this site rebuilds locally, which in three cases gained only 0.1 to 0.2 eV in r²SCAN+rVV10. The other methods probably differ mostly over that, and not over the exchange. The vacancy rebuilds likewise. The whole face can rebuild to a lower form. Its own record lists a doubt.", "r²SCAN+rVV10": 2.32, "HSE06-D3(BJ)": 2.7, "rev-vdW-DF2": 2.9, "RPBE": 2.69, "ωB97M-V": 2.37}, {"member": "β-ZrF₄(-111)", "note": "[surface] + Hhfac → [vacancy] + ZrF₃(hfac) + HF.", "r²SCAN+rVV10": 2.66, "HSE06-D3(BJ)": 2.35, "rev-vdW-DF2": 2.05, "RPBE": 0.76, "ωB97M-V": 2.62}, {"member": "β-ZrF₄(100)", "note": "[surface] + Hhfac → [vacancy] + ZrF₃(hfac) + HF.", "r²SCAN+rVV10": 3.36, "HSE06-D3(BJ)": 3.03, "rev-vdW-DF2": 2.59, "RPBE": 0.89, "ωB97M-V": 3.37}, {"member": "β-ZrF₄(100) with one added ZrF₄ unit", "note": "[surface] + Hhfac → [vacancy] + ZrF₃(hfac) + HF. It starts from a rebuilt surface, 0.06 eV below the prepared one in r²SCAN+rVV10, in which the Zr atom has 6 F as neighbours. HSE06-D3(BJ), rev-vdW-DF2 and above all RPBE put the prepared surface below the rebuilt one, which shifts their values wherever only one side is rebuilt.", "r²SCAN+rVV10": 2.01, "HSE06-D3(BJ)": 1.47, "ωB97M-V": 2.0}]}, {"quantity": "the energy of the whole removal from the bulk crystal, in eV", "methods_and_checks": ["A model of a step in thermal atomic layer etching. Materials and reagents are varied systematically, so this pair needn't be a known or workable etch. Each value is the energy of its equation's right side less the left, so a large positive one is a very unfavourable step. What isn't in square brackets is a gas. Each gas is the one written molecule, though some would condense or form dimers, as those of Al and Ga do strongly. Plane-wave PAW DFT, with no zero-point terms. Learned potentials proposed the structures, r²SCAN+rVV10 converged them, and any other method is a single point on those. RPBE has no dispersion term, so can put a state that dispersion binds, as it does a large adsorbed molecule, far too high. This sort missed our check against the temperatures at which chlorosilanes and TiCl₄ begin to etch fluoride powders, which tests only an order. Over 17 cases, the energy of an atom's whole removal from one flat face in r²SCAN+rVV10 put 28 of 38 like pairs (74%) in the measured order, where the mark was 75% and chance gives 50%. Those cases rest on seven slabs, and no other ligand or sort of surface was tested. With two or more ligands on the atom, one search alone can miss a far lower form. "], "members": [{"member": "CaF₂(111)", "note": "[Ca's share of the crystal] + Hhfac → CaF(hfac) + HF. It doesn't depend on the face.", "r²SCAN+rVV10": 3.77, "HSE06-D3(BJ)": 3.68, "rev-vdW-DF2": 3.38, "RPBE": 2.51, "ωB97M-V": 3.7}, {"member": "CdF₂(111)", "note": "[Cd's share of the crystal] + Hhfac → CdF(hfac) + HF. It doesn't depend on the face.", "r²SCAN+rVV10": 2.86, "HSE06-D3(BJ)": 2.49, "rev-vdW-DF2": 2.23, "RPBE": 1.3, "ωB97M-V": 2.7}, {"member": "CoF₂(110)", "note": "[Co's share of the crystal] + Hhfac → CoF(hfac) + HF. It doesn't depend on the face.", "r²SCAN+rVV10": 2.38, "HSE06-D3(BJ)": 2.29, "rev-vdW-DF2": 1.6, "RPBE": 0.89}, {"member": "CrF₃(01-12) at its fivefold site", "note": "[Cr's share of the crystal] + Hhfac → CrF₂(hfac) + HF. It doesn't depend on the face. Its own record lists a doubt.", "r²SCAN+rVV10": 3.11, "HSE06-D3(BJ)": 2.85, "rev-vdW-DF2": 2.37, "RPBE": 1.45, "ωB97M-V": 3.13}, {"member": "FeF₃(01-12) at its fivefold site", "note": "[Fe's share of the crystal] + Hhfac → FeF₂(hfac) + HF. It doesn't depend on the face.", "r²SCAN+rVV10": 2.12, "HSE06-D3(BJ)": 1.78, "rev-vdW-DF2": 1.54, "RPBE": 0.72, "ωB97M-V": 2.1}, {"member": "GaF₃(01-12) at its fivefold site", "note": "[Ga's share of the crystal] + Hhfac → GaF₂(hfac) + HF. It doesn't depend on the face.", "r²SCAN+rVV10": 2.07, "HSE06-D3(BJ)": 1.71, "rev-vdW-DF2": 1.53, "RPBE": 0.64, "ωB97M-V": 1.92}, {"member": "GaF₃(01-12) at its sixfold site", "note": "[Ga's share of the crystal] + Hhfac → GaF₂(hfac) + HF. It doesn't depend on the face.", "r²SCAN+rVV10": 2.07, "HSE06-D3(BJ)": 1.71, "rev-vdW-DF2": 1.53, "RPBE": 0.64, "ωB97M-V": 1.92}, {"member": "GaF₃(01-12) with one added GaF₃ unit", "note": "[Ga's share of the crystal] + Hhfac → GaF₂(hfac) + HF. It doesn't depend on the face.", "r²SCAN+rVV10": 2.07, "HSE06-D3(BJ)": 1.71, "rev-vdW-DF2": 1.53, "RPBE": 0.64, "ωB97M-V": 1.92}, {"member": "HfF₄(-111)", "note": "[Hf's share of the crystal] + Hhfac → HfF₃(hfac) + HF. It doesn't depend on the face.", "r²SCAN+rVV10": 2.59, "HSE06-D3(BJ)": 2.27, "rev-vdW-DF2": 1.96, "RPBE": 0.69, "ωB97M-V": 2.6}, {"member": "HfF₄(100)", "note": "[Hf's share of the crystal] + Hhfac → HfF₃(hfac) + HF. It doesn't depend on the face.", "r²SCAN+rVV10": 2.59, "HSE06-D3(BJ)": 2.27, "rev-vdW-DF2": 1.96, "RPBE": 0.69, "ωB97M-V": 2.6}, {"member": "HfF₄(100) with one added HfF₄ unit", "note": "[Hf's share of the crystal] + Hhfac → HfF₃(hfac) + HF. It doesn't depend on the face.", "r²SCAN+rVV10": 2.59, "HSE06-D3(BJ)": 2.27, "rev-vdW-DF2": 1.96, "RPBE": 0.69, "ωB97M-V": 2.6}, {"member": "InF₃(01-12)", "note": "[In's share of the crystal] + Hhfac → InF₂(hfac) + HF. It doesn't depend on the face.", "r²SCAN+rVV10": 2.85, "HSE06-D3(BJ)": 2.53, "rev-vdW-DF2": 2.29, "RPBE": 1.46, "ωB97M-V": 2.68}, {"member": "LaF₃(0001)", "note": "[La's share of the crystal] + Hhfac → LaF₂(hfac) + HF. It doesn't depend on the face.", "r²SCAN+rVV10": 4.06, "HSE06-D3(BJ)": 3.83, "rev-vdW-DF2": 3.49, "RPBE": 2.05, "ωB97M-V": 4.12}, {"member": "LiF(100)", "note": "[Li's share of the crystal] + Hhfac → Li(hfac) + HF. It doesn't depend on the face.", "r²SCAN+rVV10": 1.91, "HSE06-D3(BJ)": 1.99, "rev-vdW-DF2": 1.72, "RPBE": 1.31, "ωB97M-V": 1.82}, {"member": "MgF₂(110)", "note": "[Mg's share of the crystal] + Hhfac → MgF(hfac) + HF. It doesn't depend on the face.", "r²SCAN+rVV10": 3.46, "HSE06-D3(BJ)": 3.31, "rev-vdW-DF2": 3.03, "RPBE": 2.31, "ωB97M-V": 3.27}, {"member": "NiF₂(110)", "note": "[Ni's share of the crystal] + Hhfac → NiF(hfac) + HF. It doesn't depend on the face.", "r²SCAN+rVV10": 2.73, "HSE06-D3(BJ)": 2.45, "rev-vdW-DF2": 1.83, "RPBE": 1.05, "ωB97M-V": 2.72}, {"member": "SnF₄(001)", "note": "[Sn's share of the crystal] + Hhfac → SnF₃(hfac) + HF. It doesn't depend on the face.", "r²SCAN+rVV10": 1.9, "HSE06-D3(BJ)": 1.58, "rev-vdW-DF2": 1.38, "RPBE": 0.43, "ωB97M-V": 1.76}, {"member": "YF₃(010)", "note": "[Y's share of the crystal] + Hhfac → YF₂(hfac) + HF. It doesn't depend on the face.", "r²SCAN+rVV10": 4.01, "HSE06-D3(BJ)": 3.67, "rev-vdW-DF2": 3.39, "RPBE": 2.02, "ωB97M-V": 3.98}, {"member": "YF₃(010) with one added YF₃ unit", "note": "[Y's share of the crystal] + Hhfac → YF₂(hfac) + HF. It doesn't depend on the face.", "r²SCAN+rVV10": 4.01, "HSE06-D3(BJ)": 3.67, "rev-vdW-DF2": 3.39, "RPBE": 2.02, "ωB97M-V": 3.98}, {"member": "ZnF₂(101)", "note": "[Zn's share of the crystal] + Hhfac → ZnF(hfac) + HF. It doesn't depend on the face.", "r²SCAN+rVV10": 2.33, "HSE06-D3(BJ)": 2.05, "rev-vdW-DF2": 1.81, "RPBE": 1.03, "ωB97M-V": 2.19}, {"member": "ZnF₂(110)", "note": "[Zn's share of the crystal] + Hhfac → ZnF(hfac) + HF. It doesn't depend on the face.", "r²SCAN+rVV10": 2.33, "HSE06-D3(BJ)": 2.05, "rev-vdW-DF2": 1.81, "RPBE": 1.03, "ωB97M-V": 2.19}, {"member": "ZnF₂(110) with one added ZnF₂ unit", "note": "[Zn's share of the crystal] + Hhfac → ZnF(hfac) + HF. It doesn't depend on the face.", "r²SCAN+rVV10": 2.33, "HSE06-D3(BJ)": 2.05, "rev-vdW-DF2": 1.81, "RPBE": 1.03, "ωB97M-V": 2.19}, {"member": "α-AlF₃(01-12) at its fivefold site", "note": "[Al's share of the crystal] + Hhfac → AlF₂(hfac) + HF. It doesn't depend on the face.", "r²SCAN+rVV10": 2.48, "HSE06-D3(BJ)": 2.2, "rev-vdW-DF2": 2.03, "RPBE": 1.16, "ωB97M-V": 2.32}, {"member": "α-AlF₃(01-12) at its sixfold site", "note": "[Al's share of the crystal] + Hhfac → AlF₂(hfac) + HF. It doesn't depend on the face.", "r²SCAN+rVV10": 2.48, "HSE06-D3(BJ)": 2.2, "rev-vdW-DF2": 2.03, "RPBE": 1.16, "ωB97M-V": 2.32}, {"member": "α-AlF₃(01-12) with one added AlF₃ unit", "note": "[Al's share of the crystal] + Hhfac → AlF₂(hfac) + HF. It doesn't depend on the face.", "r²SCAN+rVV10": 2.48, "HSE06-D3(BJ)": 2.2, "rev-vdW-DF2": 2.03, "RPBE": 1.16, "ωB97M-V": 2.32}, {"member": "α-AlF₃(11-20)", "note": "[Al's share of the crystal] + Hhfac → AlF₂(hfac) + HF. It doesn't depend on the face.", "r²SCAN+rVV10": 2.48, "HSE06-D3(BJ)": 2.2, "rev-vdW-DF2": 2.03, "RPBE": 1.16, "ωB97M-V": 2.32}, {"member": "β-PbF₂(111)", "note": "[Pb's share of the crystal] + Hhfac → PbF(hfac) + HF. It doesn't depend on the face. Its own record lists a doubt.", "r²SCAN+rVV10": 2.06, "HSE06-D3(BJ)": 1.96, "rev-vdW-DF2": 1.88, "RPBE": 1.16, "ωB97M-V": 2.0}, {"member": "β-ZrF₄(-111)", "note": "[Zr's share of the crystal] + Hhfac → ZrF₃(hfac) + HF. It doesn't depend on the face.", "r²SCAN+rVV10": 2.51, "HSE06-D3(BJ)": 2.22, "rev-vdW-DF2": 1.91, "RPBE": 0.61, "ωB97M-V": 2.5}, {"member": "β-ZrF₄(100)", "note": "[Zr's share of the crystal] + Hhfac → ZrF₃(hfac) + HF. It doesn't depend on the face.", "r²SCAN+rVV10": 2.51, "HSE06-D3(BJ)": 2.22, "rev-vdW-DF2": 1.91, "RPBE": 0.61, "ωB97M-V": 2.5}, {"member": "β-ZrF₄(100) with one added ZrF₄ unit", "note": "[Zr's share of the crystal] + Hhfac → ZrF₃(hfac) + HF. It doesn't depend on the face.", "r²SCAN+rVV10": 2.51, "HSE06-D3(BJ)": 2.22, "rev-vdW-DF2": 1.91, "RPBE": 0.61, "ωB97M-V": 2.5}], "agreement": {"margin": 0.03, "all methods but RPBE": {"on_each_member's_sign": {"agree": 30, "disagree": 0}, "on_each_pair's_order": {"agree": 339, "disagree": 56, "too_close_to_tell": 40}}, "all methods": {"on_each_member's_sign": {"agree": 30, "disagree": 0}, "on_each_pair's_order": {"agree": 277, "disagree": 107, "too_close_to_tell": 51}}, "HSE06-D3(BJ) against r²SCAN+rVV10": {"on_each_member's_sign": {"agree": 30, "disagree": 0}, "on_each_pair's_order": {"agree": 381, "disagree": 12, "too_close_to_tell": 42}, "mean_difference": -0.267, "mean_absolute_difference_as_percent_of_the_mean_size": 10.3, "mean_absolute_difference_in_changes_between_members_as_percent_of_their_mean_size": 14.9}, "rev-vdW-DF2 against r²SCAN+rVV10": {"on_each_member's_sign": {"agree": 30, "disagree": 0}, "on_each_pair's_order": {"agree": 352, "disagree": 36, "too_close_to_tell": 47}, "mean_difference": -0.546, "mean_absolute_difference_as_percent_of_the_mean_size": 20.6, "mean_absolute_difference_in_changes_between_members_as_percent_of_their_mean_size": 23.2}, "ωB97M-V against r²SCAN+rVV10": {"on_each_member's_sign": {"agree": 29, "disagree": 0}, "on_each_pair's_order": {"agree": 368, "disagree": 1, "too_close_to_tell": 37}, "mean_difference": -0.0828, "mean_absolute_difference_as_percent_of_the_mean_size": 3.4, "mean_absolute_difference_in_changes_between_members_as_percent_of_their_mean_size": 12.8}, "RPBE against r²SCAN+rVV10": {"on_each_member's_sign": {"agree": 30, "disagree": 0}, "on_each_pair's_order": {"agree": 292, "disagree": 84, "too_close_to_tell": 59}, "mean_difference": -1.51, "mean_absolute_difference_as_percent_of_the_mean_size": 57.0, "mean_absolute_difference_in_changes_between_members_as_percent_of_their_mean_size": 57.5}}}]}